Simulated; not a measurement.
{"formula": "Ba3Tl4Sb4", "space_group": "Immm", "property": "relaxed structure and formation energy", "method": {"name": "r²SCAN+rVV10", "program": "dft"}, "notes": ["A learned potential took the relaxation's first steps, and DFT finished it. No distortion of lower symmetry was looked for, except any that an order of spins or orbitals brings, so the crystal may be unstable against one.", "The values with spin–orbit coupling rest on a further run, with no atom moved. All the others leave it out.", "The hull is built from a list of measured and predicted phases of these elements, in the same method. Most of those were relaxed by a learned potential and then loosely by DFT, which in a few left the potential's cell as it was.", "Without spin–orbit coupling, which lowers free atoms of Tl, Pb, Bi and Po, the cohesive energy is too high.", "The states at the Fermi level are averaged over about 0.1 eV.", "A label such as Ba1 counts that element's sites, in the structure's order.", "The formation energy is relative to bcc Ba, hcp Tl and rhombohedral Sb.", "Our list of phases has no other structure of this formula, so none was compared."], "values": {"formation_energy_eV_per_atom": -0.7, "energy_above_hull_meV_per_atom": 5, "cohesive_energy_eV_per_atom": 3.18, "band_gap_eV": 0.0, "states_at_fermi_level_per_eV_per_atom": 0.18, "unenhanced_sommerfeld_coefficient_mJ_per_K2_per_mol_of_atoms": 0.42, "density_g_per_cm3": 7.47, "volume_Å3_per_atom": 34.67, "magnetic_order": "none", "formation_energy_with_spin_orbit_eV_per_atom": -0.703, "band_gap_with_spin_orbit_eV": 0.0, "states_at_fermi_level_with_spin_orbit_per_eV_per_atom": 0.18, "dimensions_of_bonding": 3, "is_polar": false, "nearest_neighbours_Å": {"Tl–Sb": 3.02, "Ba–Sb": 3.6}, "neighbours": {"Ba1": "6 Sb (4 at 3.60 and 2 at 3.66 Å) and 8 Tl at 4.22 Å", "Ba2": "6 Sb (2 at 3.63 and 4 at 3.70 Å), 1 Ba at 3.78 Å and 6 Tl (4 at 3.90 and 2 at 3.99 Å)", "Tl": "4 Sb (1 at 3.02, 2 at 3.14 and 1 at 3.40 Å), 3 Tl (2 at 3.58 and 1 at 3.82 Å) and 5 Ba (2 at 3.90, 1 at 3.99 and 2 at 4.22 Å)", "Sb1": "2 Tl at 3.02 Å (149° apart) and 6 Ba (2 at 3.60 and 4 at 3.70 Å)", "Sb2": "6 Tl (4 at 3.14 and 2 at 3.40 Å) and 3 Ba (2 at 3.63 and 1 at 3.66 Å)"}, "lowest_mixture_of_other_formulas": [{"formula": "Ba2Sb3", "space_group": "P2_1/c", "share_of_atoms": 0.455, "formation_energy_eV_per_atom": -1.057, "structure_is_from": "the Materials Project"}, {"formula": "BaTl2Sb", "space_group": "P4mm", "share_of_atoms": 0.364, "formation_energy_eV_per_atom": -0.619, "structure_is_from": "Alexandria"}, {"formula": "Tl", "share_of_atoms": 0.182}], "energy_above_that_mixture_meV_per_atom": 5}, "structure": {"cell": {"a": 4.752, "b": 9.664, "c": 16.611}, "sites": [["Ba", "2a", 0, 0, 0], ["Ba", "4j", 0.5, 0, 0.3861], ["Tl", "8l", 0, 0.3025, 0.3246], ["Sb", "4h", 0, 0.2195, 0.5], ["Sb", "4i", 0, 0, 0.2205]], "relaxed_in": "r²SCAN+rVV10", "before_relaxation": {"source": "a calculated one from the Alexandria database", "space_group": "Immm", "cell": {"a": 4.835, "b": 9.734, "c": 16.914}, "sites": [["Ba", "2a", 0, 0, 0], ["Ba", "4j", 0.5, 0, 0.3863], ["Tl", "8l", 0, 0.3019, 0.3248], ["Sb", "4h", 0, 0.2183, 0.5], ["Sb", "4i", 0, 0, 0.2213]]}}, "notes_on_the_results": {"notes": ["The relaxed crystal is itself among the listed phases, one from Alexandria.", "No moments survive from a start with parallel spins.", "Its electrons could fill whole bands, but these overlap the next by at least 0.82 eV."], "on_the_method": {"known_error": "On compounds with a large volume per atom in our tests, it missed measured formation enthalpies by 0.06 eV per atom and volumes by 1.7% on average. Its competing phases and elements may have used any of our builds. Put on one zero, their energies agreed within 0.13 meV per atom in nine of ten, but about one magnetic run in fifty ended in another state."}}, "run_times": {"relaxation_and_ground_state": ["The learned potential PET-MAD, first guess at the structure, which DFT may not use (11 atoms): 10 s on 4 vCPUs (AMD EPYC).", "r²SCAN+rVV10 single point, 2 runs (11 atoms): 16 s (96 k-points, light settings) and 21 s (24 k-points, spin-polarised) on 4 vCPUs (Intel Xeon).", "r²SCAN+rVV10 single point, 2 runs (11 atoms): 9 s (96 k-points, spin-polarised, light settings) and 13 s (225 k-points) on 16 vCPUs (Intel Xeon).", "r²SCAN+rVV10 relaxation (11 atoms, 120 k-points, 7 steps): 17 s on 16 vCPUs (Intel Xeon).", "r²SCAN+rVV10 single point with band energies (11 atoms, 135 k-points, bands at 116 k-points): 7 s on 16 vCPUs (AMD EPYC).", "r²SCAN+rVV10 single point with density of states (11 atoms, 48 k-points, 384-point k-mesh for the density of states): 6 s on 16 vCPUs (AMD EPYC).", "r²SCAN+rVV10+SOC single point with density of states (11 atoms, 48 k-points, 384-point k-mesh for the density of states): 47 s on 16 vCPUs (Intel Xeon).", "Together these used 30 vCPU-minutes."]}}